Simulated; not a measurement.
{"material": "amorphous SiO₂/largely crystalline HfO₂ with an oxide layer of 50% Tc and 50% Yb", "family": "dipole layers between amorphous silica and largely crystalline hafnia", "design": {"dopant": "Tc", "codopant": "Yb", "share": 50}, "added_cations_1e14_per_cm2": {"Tc": 3.63, "Yb": 3.63}, "method": "Learned potentials made this structure. NEP89 quenched the two films, and PET-MAD relaxed them, and then, with every mass set to 25 u, melted the middle of the stack at 5000 K, held it at 3200 K for 4.5 ps, cooled it to 1400 K in 9 ps and then to 100 K, and relaxed it. r²SCAN in VASP at 420 eV (PAW, Γ point, dipole correction) then relaxed it for up to 12 steps, towards 0.12 eV/Å. Atoms tagged 0 stayed where the potentials put them, and those tagged 2 moved as one body. A threshold shift is the vacuum step of a blank, which is the same stack with a layer of HfO₂, less this stack's. The learned potential is poor for open 4f shells, so it melted Lu in place of Yb, and only the DFT relaxation tells the two apart. There Yb is trivalent, with its 4f electrons held in the core, so their levels are left out of the gap. In trials with Tc alone, no chain of bonds joined the silica to the hafnia in 8 of 11 cells. The shift of such a cell is that of two separate faces with the oxide between them, and not of a bonded gate stack. Our DFT code has no PAW file of Eu, Gd or Yb with 4f in the core, so VASP calculated these cells. The undoped ones are our DFT code's.", "check_against_measurements": "This method missed its check: for six elements, differences between mean shifts were 0.32 V off, where 0.25 was allowed and predicting no change gives 0.44. That supports a large change's direction, and not its size. The other quantities are unchecked. No measured shift was compared for Tc. No measured shift was compared for Yb.", "limits": "There is no silicon channel, gate metal or fixed charge, and the layer was put at the interface by hand. The potentials have no explicit long-range electrostatics. PET-MAD's energies favour large dipoles more than r²SCAN's do, so it probably exaggerates differences between layers. The slab's free faces can set its gap. The melt's height is fixed by an assumed volume for each oxide, which the added thickness mostly repeats.", "note": "This is one small glass. Its step scatters from glass to glass by 0.6 to 1.2 V, depending on the layer, so only the mean of many is a prediction. A state's shares are of its weight inside VASP's PAW spheres, and another division would give other shares.", "zero_of_the_shifts": "The blank only adds HfO₂ to HfO₂, which should shift nothing, yet its vacuum step lies 0.26 ± 0.05 V from that of the stack with no layer, for an unknown cause. So the zero of these shifts is unsure by about that much, and those from the blank were mostly more negative than the measured ones.", "r2SCAN": {"vacuum_step_hafnia_less_silica_eV": -1.149, "slab_gap_eV": 0.357, "highest_filled_state_shares": {"O": 0.9, "Si": 0.0, "Hf": 0.09, "Tc": 0.0, "Yb": 0.01}, "lowest_empty_state_shares": {"O": 0.37, "Si": 0.01, "Hf": 0.0, "Tc": 0.62, "Yb": 0.0}, "threshold_shift_V": -0.628, "largest_force_left_eV_per_angstrom": 0.265, "dopants": {"Tc": {"effective_coordination_number": 4.14, "oxygen_bond_angstrom": 1.735, "share_of_its_oxygens_on_Si": 0.33, "share_of_its_oxygens_on_Hf": 0.28}, "Yb": {"effective_coordination_number": 5.16, "oxygen_bond_angstrom": 2.182, "share_of_its_oxygens_on_Si": 0.17, "share_of_its_oxygens_on_Hf": 0.78}}, "Si_O_Si_bridges": 42, "oxygens_on_one_Si": 12, "O_O_bonds": 0}, "structure_from_the_learned_potentials": {"cell_angstrom": [10.5, 10.5, 31.0], "elements": "O O Si O Si Si Si O O O O Si O O O O O O O Si O Si O Si O Si Si O O Si O Si O O O O O Si O O Si O Si Si O O Si O O O O Si Si O O O Si O Si O O O O O O O O Si O Si Si O O O O O Hf O O Hf Hf Hf O O Hf O O O O O Hf O O Hf Hf Hf Hf O O O O O Hf O Hf O O O Hf O O O O O O O Hf Hf Hf Hf Hf O Hf Hf O O O O O O Hf O O Hf O O O Hf O O Hf O O O Tc O Tc O O O O O O Yb Yb O O O O O O Yb O Tc Tc O O O Yb O O O", "tags": "1010111001001001011010101001001001000011101110100000010011100111011000101121211111112112222112121211112112212112222211111121211111112111122111111111111111111111111111111111", "positions_angstrom": [[3.9, 1.234, 9.894], [4.858, 1.587, 7.617], [5.007, 6.902, 9.545], [4.294, 5.002, 6.696], [1.798, 9.1, 12.725], [5.44, 1.321, 10.51], [10.283, 5.728, 13.606], [9.667, 4.363, 6.1], [8.791, 8.791, 8.243], [0.233, 1.805, 11.782], [9.619, 6.216, 7.763], [8.195, 3.984, 6.721], [2.593, 7.826, 12.091], [8.882, 0.385, 5.149], [7.023, 5.058, 6.365], [8.687, 2.721, 10.68], [2.601, 3.229, 5.884], [5.97, 3.913, 14.187], [8.354, 0.498, 12.088], [2.325, 1.642, 5.985], [5.736, 4.874, 19.578], [7.65, 1.052, 5.994], [1.42, 1.375, 18.774], [9.894, 7.629, 8.5], [6.431, 9.503, 12.664], [5.708, 5.776, 6.952], [1.197, 8.036, 6.224], [9.874, 6.928, 12.572], [0.794, 8.129, 7.821], [0.125, 5.529, 6.67], [5.894, 8.0, 10.338], [8.999, 10.402, 8.249], [2.305, 1.253, 7.588], [2.685, 10.469, 12.624], [0.942, 1.291, 5.242], [7.701, 0.554, 7.546], [5.988, 5.991, 8.54], [3.509, 1.893, 8.495], [6.355, 10.497, 10.272], [8.285, 8.56, 11.166], [3.209, 6.306, 12.04], [0.524, 9.231, 5.371], [6.755, 9.139, 11.116], [3.509, 1.382, 12.806], [4.99, 1.418, 12.081], [8.339, 3.732, 8.318], [0.954, 7.691, 15.384], [3.242, 3.494, 8.504], [4.696, 9.592, 7.061], [5.389, 7.23, 6.291], [7.774, 2.646, 5.942], [4.857, 0.524, 6.359], [4.173, 8.086, 6.968], [7.324, 4.821, 10.813], [3.883, 7.493, 8.462], [3.593, 0.827, 5.376], [7.589, 3.571, 9.843], [6.874, 6.186, 16.651], [9.799, 8.078, 11.43], [1.544, 5.079, 7.33], [6.196, 0.616, 5.461], [0.376, 9.225, 11.893], [1.673, 7.916, 16.82], [10.238, 7.385, 10.046], [0.556, 6.672, 5.603], [9.399, 0.405, 9.737], [2.021, 5.187, 11.801], [10.387, 0.167, 5.729], [2.803, 8.039, 6.108], [2.924, 4.26, 7.099], [9.327, 1.316, 11.085], [10.269, 0.291, 7.339], [9.908, 2.801, 21.165], [10.142, 9.987, 17.542], [6.124, 4.493, 24.028], [8.409, 0.96, 19.138], [1.849, 6.239, 25.004], [5.012, 2.702, 22.517], [1.141, 4.109, 19.893], [7.155, 6.05, 18.584], [5.196, 3.187, 20.447], [6.8, 0.932, 17.977], [9.896, 7.75, 15.957], [8.563, 7.828, 23.044], [9.534, 0.991, 24.782], [8.472, 1.122, 23.045], [7.199, 2.987, 21.328], [6.122, 0.992, 24.035], [8.32, 2.74, 25.129], [3.179, 7.991, 24.966], [7.012, 6.245, 23.409], [2.658, 2.599, 11.989], [3.723, 4.538, 21.223], [1.849, 9.736, 25.008], [4.087, 8.004, 23.178], [7.012, 2.742, 23.41], [8.858, 4.486, 20.955], [8.318, 6.235, 25.125], [5.456, 7.374, 19.018], [10.048, 6.066, 21.131], [0.452, 5.921, 18.078], [3.214, 0.919, 21.096], [9.536, 4.491, 24.769], [3.657, 1.89, 14.294], [4.662, 8.569, 17.632], [3.175, 0.989, 24.955], [0.098, 2.733, 24.066], [4.45, 1.165, 17.028], [7.012, 9.743, 23.413], [4.489, 7.491, 16.041], [2.8, 6.234, 23.254], [8.318, 9.737, 25.135], [0.097, 6.238, 24.069], [0.096, 9.737, 24.078], [6.122, 7.993, 24.036], [0.809, 4.486, 25.842], [4.096, 4.553, 23.222], [4.068, 0.906, 23.086], [10.469, 7.988, 18.05], [9.021, 0.934, 21.012], [4.403, 6.3, 20.42], [2.627, 9.686, 23.106], [9.534, 7.991, 24.778], [5.014, 5.805, 15.051], [3.177, 4.493, 24.954], [3.422, 7.861, 21.191], [0.329, 8.456, 19.958], [6.307, 9.584, 17.416], [1.474, 0.882, 16.027], [7.462, 6.329, 21.204], [5.106, 2.625, 15.541], [5.115, 9.738, 22.554], [0.809, 0.991, 25.851], [3.616, 1.126, 18.746], [6.529, 6.564, 13.826], [3.481, 3.019, 19.292], [2.554, 2.755, 23.096], [1.848, 2.738, 25.002], [0.808, 7.985, 25.85], [7.99, 9.656, 21.479], [8.994, 7.7, 20.98], [8.396, 4.63, 19.047], [8.461, 4.531, 23.056], [3.286, 9.577, 18.836], [1.747, 4.829, 18.47], [4.176, 6.152, 10.726], [0.428, 1.044, 17.32], [8.322, 1.66, 14.217], [6.018, 0.661, 14.607], [5.546, 1.392, 19.506], [1.839, 3.779, 17.171], [8.893, 5.491, 14.386], [8.2, 9.5, 14.746], [7.92, 7.27, 15.218], [1.522, 2.35, 21.187], [1.402, 8.804, 14.286], [3.862, 5.945, 13.448], [8.6, 7.524, 18.856], [10.417, 4.282, 12.812], [3.1, 5.904, 18.795], [4.39, 4.318, 16.214], [7.321, 4.849, 12.952], [5.151, 6.287, 22.424], [1.148, 3.518, 11.596], [7.474, 0.252, 13.804], [0.789, 3.69, 9.998], [0.436, 0.438, 21.208], [6.806, 2.302, 16.645], [2.078, 9.509, 20.822], [9.821, 2.235, 16.949], [6.231, 2.599, 9.883], [0.99, 6.234, 14.575]]}, "structure_after_r2SCAN": {"cell_angstrom": [10.5, 10.5, 31.0], "elements": "O O Si O Si Si Si O O O O Si O O O O O O O Si O Si O Si O Si Si O O Si O Si O O O O O Si O O Si O Si Si O O Si O O O O Si Si O O O Si O Si O O O O O O O O Si O Si Si O O O O O Hf O O Hf Hf Hf O O Hf O O O O O Hf O O Hf Hf Hf Hf O O O O O Hf O Hf O O O Hf O O O O O O O Hf Hf Hf Hf Hf O Hf Hf O O O O O O Hf O O Hf O O O Hf O O Hf O O O Tc O Tc O O O O O O Yb Yb O O O O O O Yb O Tc Tc O O O Yb O O O", "tags": "1010111001001001011010101001001001000011101110100000010011100111011000101121211111112112222112121211112112212112222211111121211111112111122111111111111111111111111111111111", "positions_angstrom": [[3.895, 1.159, 9.853], [4.858, 1.587, 7.617], [4.992, 6.865, 9.524], [4.294, 5.002, 6.696], [1.794, 8.983, 12.615], [5.442, 1.245, 10.436], [10.193, 5.615, 13.548], [9.667, 4.363, 6.1], [8.791, 8.791, 8.243], [0.155, 1.797, 11.783], [9.619, 6.216, 7.763], [8.195, 3.984, 6.721], [2.522, 7.684, 11.942], [8.882, 0.385, 5.149], [7.023, 5.058, 6.365], [8.621, 2.731, 10.723], [2.601, 3.229, 5.884], [5.854, 3.778, 14.088], [8.27, 0.481, 12.09], [2.325, 1.642, 5.985], [5.398, 4.693, 19.27], [7.65, 1.052, 5.994], [1.177, 1.172, 18.313], [9.894, 7.629, 8.5], [6.366, 9.427, 12.625], [5.708, 5.776, 6.952], [1.197, 8.036, 6.224], [9.786, 6.835, 12.536], [0.794, 8.129, 7.821], [0.125, 5.529, 6.67], [5.847, 7.937, 10.364], [8.999, 10.402, 8.249], [2.305, 1.253, 7.588], [2.698, 10.334, 12.461], [0.942, 1.291, 5.242], [7.701, 0.554, 7.546], [5.988, 5.991, 8.54], [3.509, 1.893, 8.495], [6.351, 10.422, 10.201], [8.262, 8.529, 11.138], [3.171, 6.189, 11.916], [0.524, 9.231, 5.371], [6.727, 9.083, 11.088], [3.485, 1.253, 12.682], [4.981, 1.34, 12.007], [8.339, 3.732, 8.318], [0.909, 7.573, 15.23], [3.242, 3.494, 8.504], [4.696, 9.592, 7.061], [5.389, 7.23, 6.291], [7.774, 2.646, 5.942], [4.857, 0.524, 6.359], [4.173, 8.086, 6.968], [7.228, 4.807, 10.734], [3.883, 7.493, 8.462], [3.593, 0.827, 5.376], [7.55, 3.553, 9.802], [6.594, 6.064, 16.394], [9.754, 8.007, 11.414], [1.544, 5.079, 7.33], [6.196, 0.616, 5.461], [0.337, 9.146, 11.868], [1.513, 7.818, 16.717], [10.225, 7.336, 10.037], [0.556, 6.672, 5.603], [9.373, 0.422, 9.738], [2.006, 5.014, 11.576], [10.387, 0.167, 5.729], [2.803, 8.039, 6.108], [2.924, 4.26, 7.099], [9.223, 1.296, 11.094], [10.269, 0.291, 7.339], [9.643, 2.64, 20.821], [9.813, 9.868, 17.192], [5.825, 4.304, 23.66], [8.14, 0.729, 18.86], [1.55, 6.05, 24.637], [4.725, 2.513, 22.18], [0.717, 3.892, 19.396], [6.836, 5.898, 18.355], [4.892, 3.011, 20.145], [6.509, 0.712, 17.769], [9.808, 7.664, 15.638], [8.256, 7.604, 22.684], [9.236, 0.801, 24.414], [8.173, 0.953, 22.686], [6.893, 2.854, 20.985], [5.824, 0.803, 23.667], [8.022, 2.551, 24.761], [2.88, 7.802, 24.598], [6.713, 6.056, 23.042], [2.604, 2.437, 11.79], [3.389, 4.349, 20.903], [1.551, 9.547, 24.64], [3.808, 7.811, 22.826], [6.714, 2.552, 23.042], [8.57, 4.298, 20.602], [8.02, 6.046, 24.757], [5.075, 7.167, 18.696], [9.741, 5.89, 20.776], [0.052, 5.801, 17.63], [2.944, 0.716, 20.79], [9.237, 4.302, 24.402], [3.518, 1.832, 14.137], [4.279, 8.377, 17.347], [2.876, 0.799, 24.588], [-0.201, 2.543, 23.698], [4.178, 1.036, 16.768], [6.714, 9.553, 23.045], [4.165, 7.328, 15.737], [2.52, 6.041, 22.911], [8.019, 9.547, 24.768], [-0.202, 6.049, 23.701], [-0.202, 9.547, 23.71], [5.823, 7.803, 23.669], [0.511, 4.296, 25.474], [3.807, 4.363, 22.885], [3.779, 0.717, 22.743], [10.17, 7.901, 17.774], [8.807, 0.762, 20.701], [4.039, 6.095, 20.092], [2.354, 9.49, 22.766], [9.236, 7.802, 24.41], [4.926, 5.657, 14.941], [2.878, 4.303, 24.586], [3.114, 7.663, 20.873], [0.018, 8.312, 19.664], [5.92, 9.398, 17.186], [1.005, 0.811, 15.529], [7.157, 6.186, 20.762], [4.925, 2.536, 15.44], [4.833, 9.545, 22.198], [0.51, 0.802, 25.484], [3.348, 0.922, 18.472], [6.439, 6.422, 13.667], [3.096, 2.757, 19.117], [2.281, 2.57, 22.749], [1.549, 2.548, 24.635], [0.509, 7.796, 25.482], [7.748, 9.476, 21.169], [8.702, 7.532, 20.635], [8.092, 4.486, 18.709], [8.157, 4.37, 22.687], [2.986, 9.418, 18.59], [1.333, 4.722, 18.054], [4.145, 6.035, 10.629], [0.106, 0.918, 16.929], [8.28, 1.497, 14.288], [5.879, 0.61, 14.511], [5.252, 1.216, 19.249], [1.578, 3.697, 16.761], [8.802, 5.318, 14.292], [7.985, 9.369, 14.751], [7.786, 7.139, 15.07], [1.322, 2.244, 20.782], [1.476, 8.667, 14.176], [3.77, 5.732, 13.296], [8.316, 7.39, 18.495], [10.435, 4.204, 12.712], [2.685, 5.732, 18.502], [4.23, 4.224, 16.104], [7.223, 4.679, 12.861], [4.864, 6.088, 22.057], [1.134, 3.397, 11.52], [7.358, 0.165, 13.805], [0.751, 3.474, 9.917], [0.212, 0.316, 20.822], [6.575, 2.179, 16.559], [1.805, 9.334, 20.529], [9.534, 2.18, 16.767], [6.225, 2.534, 9.832], [0.949, 6.096, 14.459]]}, "run_times": ["melt and quench of 2 cells with the learned potential PET-MAD, 64 runs (172 atoms): 3,918 to 6,129 s each on 4 vCPUs (AMD EPYC).", "r²SCAN relaxation in VASP, 125 runs (172 atoms): 1,512 to 23,569 s each on 16 vCPUs (AMD EPYC, Intel Xeon).", "HSE06 single point in VASP, 4 runs (172 atoms): 1,584 to 2,868 s each on 16 vCPUs (AMD EPYC).", "r²SCAN relaxation in VASP, with no result as it passed its time limit, 2 runs: 24,004 s each on 16 vCPUs (AMD EPYC)."]}